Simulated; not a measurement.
{"formula": "La2Pt4AuSn3", "space_group": "P-4m2", "property": "optical response and colour of a metal", "method": {"name": "r²SCAN", "program": "dft", "known_error": "In our tests on 21 metals, its reflectance near 633 nm missed the measured one by 4 percentage points in the median, but by 19 to 28 in copper, TiN and AuAl₂, and in an earlier test by 38 in VN."}, "notes": ["The spectrum is that of independent particles, without local fields or spin–orbit coupling. The free electrons' damping isn't calculated, but taken as 0.1 eV. The transitions between bands are smeared by 0.1 eV, and their lifetimes, which would smooth peaks and dips, are left out.", "A reflectance is a flat surface's at normal incidence, and the colour is that of its mirror reflection in daylight. They and ε are means over polarisations. The film is free-standing and has that mean ε, and the sunlight is AM1.5G. The sphere is far smaller than the wavelength, and a value for a range is a mean over photon energy.", "r²SCAN misplaces the f levels of La, so the transitions from or to them are unreliable.", "The lowest plasmon is taken as the first energy at which ε₁ rises through zero with an ε₂ under 2, or under 5 if that zero is sharp. The strongest peak of energy loss can lie far higher. Over 8 eV ε₁ often grazes zero, so the plasmon can be many eV wide, and another zero could have counted. Its energy hasn't been tested against measurement."], "structure": {"cell": {"a": 4.544, "c": 10.857}, "sites": [["La", "2g", 0, 0.5, 0.2574], ["Pt", "1a", 0, 0, 0], ["Pt", "1b", 0.5, 0.5, 0], ["Pt", "2g", 0, 0.5, 0.6367], ["Au", "1c", 0.5, 0.5, 0.5], ["Sn", "1d", 0, 0, 0.5], ["Sn", "2g", 0, 0.5, 0.8737]], "relaxed_in": "r²SCAN", "starting_structure": "a calculated one from the Alexandria database"}, "values": {"unscreened_plasma_energy_of_free_electrons_eV": 4.14, "least_unscreened_plasma_energy_over_polarisations_eV": 2.5, "polarisation_of_plasmon_and_onset": "across c", "lowest_plasmon_eV": 11.8, "interband_onset_eV": null, "reflectance_percent": {"450 nm": 40, "550 nm": 52, "633 nm": 49, "650 nm": 50}, "permittivity_at_633_nm": {"ε1": -0.44, "ε2": 15}, "interband_ε2": {"0.5 eV": 60, "0.75 eV": 43, "1 eV": 29, "1.25 eV": 21, "1.5 eV": 15, "2 eV": 15, "3 eV": 10, "5 eV": 7.4}, "plasmonic_quality_−ε1/ε2_at_633_nm": 0.03, "colour_CIELAB": {"L*": 76, "a*": -3, "b*": 10, "C*": 11}, "sunlight_absorbed_by_an_opaque_piece_percent": 43, "daylight_through_a_10_nm_film_percent": 32, "width_of_hyperbolic_range_eV": 0.0, "absorption_of_a_small_sphere_in_water_um2_per_um3": {"400 to 700 nm": 20, "700 to 1350 nm": 7.1}, "mean_interband_ε2_from_800_to_2500_nm": 32}, "ground_state": {"method": "r²SCAN", "program": "dft", "energy_above_hull_meV_per_atom": 59, "magnetic_order": "none"}, "notes_on_the_results": {"notes": ["The free electrons' plasma energy is 4.14 eV (4.7 across c and 2.5 along c). The plasmon is given for light polarised across c, where the crystal conducts best. That polarisation's ε₁ first rises through zero at 1.54 eV, but with an ε₂ of 15 that is too damped to count as a plasmon. The lowest zero that is sharp, or has little loss, is the plasmon at 11.80 eV.", "For light polarised across c, the ε₂ of the transitions between bands is already over 1 at 0.3 eV, the lowest energy that is looked at, so no onset is given. A clear window, in which it stays under 1 just above the plasmon, is looked for only where the plasmon lies under 5 eV.", "At 633 nm, depending on the polarisation, it reflects 52% across c and 44% along c, a contrast of 8 points.", "The absorption of a small sphere of it in water has no strong, clear peak between 0.5 and 5 eV, but rises to 64 μm² per μm³ by 5 eV. The sphere's plasmon needs ε₁ near −3.5 and a small ε₂.", "From 4.14 eV to 4.79 eV, ε₁ is negative for one polarisation and positive for another, and that is the widest of several such stretches. But to count as hyperbolic it has to be larger in size than ε₂ in both, and no such range is 0.05 eV wide. Within that stretch it comes nearest at 4.64 eV, where ε is −0.96 + 7.9i across c and 1.2 + 9.8i along c."]}, "run_times": {"this_property": ["r²SCAN single point with independent-particle optics (10 atoms, 256 k-points, 128-point k-mesh for the optics, 189 bands, k·p interpolation between the k-points): 2.9 min on 4 vCPUs (AMD EPYC)."]}}